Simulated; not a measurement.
{"formula": "Fe3Rh3Pt2", "space_group": "Pmmm", "property": "magnetocrystalline anisotropy and orbital moments", "method": {"name": "r²SCAN with spin–orbit coupling, in the projected form, by second variation, summed by tetrahedra", "program": "dft", "known_error": "On 20 ferromagnetic metals in our tests, given their measured structures and orders, it had the measured easy direction for 16 and the anisotropy constant within a factor of two for 10, but another order can reverse its sign. r²SCAN has no unique form for spins that can tilt. On 60 random magnets with small cells, in the DFT code but with smearing, older PAW data and coarser k-meshes, the spin–orbit part in its multicollinear form, which we trust less, differed from the projected form's by a median of 21%, and had the other sign for 6. In the projected form, second variation came within 10% of self-consistent runs for 56 of the 58 of those that had both."}, "notes": ["The anisotropy field is 2K/M, the magnetic hardness is √(K/μ₀M²), and the bound on the energy product is for a coercivity as large as that field.", "With so heavy an element, second variation can be a third off a self-consistent result.", "The anisotropy is for 0 K, and includes the dipolar energy. We haven't tested the orbital moments against measurements.", "The remaining notes are on the crystal's structure and ground state.", "r²SCAN puts the magnetic metals Cr, Fe and Co too low in energy beside many of their compounds, so one that has been made can seem unstable, most of all where that element is among its competing phases.", "r²SCAN can give a metal moments that are too large, or that the real one lacks, and can choose the wrong order."], "caution": "The crystal's structure or ground state is in some doubt; see the notes after the results.", "structure": {"cell": {"a": 3.859, "b": 3.873, "c": 7.326}, "sites": [["Fe", "1a", 0, 0, 0], ["Fe", "1c", 0, 0, 0.5], ["Fe", "1f", 0.5, 0.5, 0], ["Rh", "1h", 0.5, 0.5, 0.5], ["Rh", "2s", 0.5, 0, 0.2398], ["Pt", "2r", 0, 0.5, 0.2431]], "relaxed_in": "r²SCAN", "starting_structure": "a calculated one from the Alexandria database"}, "values": {"anisotropy_constant_MJ_per_m3": 2.28, "anisotropy_energy_meV_per_magnetic_atom": 0.52, "easy_axis": "a", "hard_axis": "c", "direction_is_clear_of_the_k_point_error": true, "anisotropy_field_T": 17, "magnetic_hardness_parameter": 5.04, "bound_on_the_energy_product_kJ_per_m3": 22, "spin_magnetisation_T": 0.34, "orbital_moments_μB": {"spins along a": {"Fe1": 0.04, "Fe2": 0.059, "Fe3": 0.068, "Rh1": 0.037, "Rh2": 0.005, "Pt": 0.0}, "spins along b": {"Fe1": 0.057, "Fe2": 0.064, "Fe3": 0.071, "Rh1": 0.027, "Rh2": 0.005, "Pt": -0.002}}}, "ground_state": {"method": "r²SCAN", "program": "dft", "energy_above_hull_meV_per_atom": 41, "magnetic_order": "ferrimagnetic"}, "notes_on_the_results": {"notes": ["In the calculated order, spins are opposed in all of the Fe1–Fe3 pairs at 2.73 Å and in all of the Fe1–Fe2 pairs at 3.66 Å. An element's sites are numbered as they come in the structure. The real crystal's pattern can be another.", "Spin–orbit coupling is added to the collinear state by second variation. In r²SCAN the spin moments within atomic spheres are Fe1 −3.37, Fe2 3.45, Fe3 3.23, Rh1 −0.17, Rh2 0.06 μB.", "The easiest direction is a. Spins along b cost 0.52 meV per magnetic atom more, and along c, the hardest, 1.67. The barrier between the first two is K = 2.28 MJ/m³, to within about 0.14 from the k-points and how they are summed.", "In meV per magnetic atom, the energy along b less that along a is made of +0.51 from spin–orbit coupling in second variation with smearing, +0.01 from removing the smearing and +0.00 from the dipolar fields between the atoms (without a sample's shape). Half the change in each element's spin–orbit energy is Fe −0.13, Rh +0.04, Pt +0.63. That splits what two elements cause together equally between them, and would add up to the first part if second order were exact.", "Orbital moments are means over a site's atoms, projected on orthogonalised (Löwdin) atomic orbitals, in second variation, and positive where parallel to the atom's spin.", "The dipolar part is summed over the spin density of the run without spin–orbit coupling. It leaves out each atom's field on itself, taking an atom to be all the points that lie nearest to it.", "In its projected form, r²SCAN sees the spin density only along the direction that is being tested, so a tilt of the spins away from that direction has no exchange field.", "The finest k-mesh has 13,230 points. The directions' energies are summed on it by tetrahedra, which have no smearing but converge more slowly with the k-mesh. The density, the spin and orbital moments and the elements' shares have a Gaussian smearing of 0.1 eV. The PAW data and the cutoff, of 627 eV, are the defaults of the DFT code.", "The remaining notes are on the crystal's structure and ground state.", "Against the structure on which the magnetic orders were first compared, the lowest one's relaxation strains the crystal by up to 2.0% and shifts atoms by up to 0.04 Å."]}, "run_times": {"this_property": ["r²SCAN single point (8 atoms, 490 k-points, spin-polarised): 85 s on 4 vCPUs (Intel Xeon).", "NumPy and SciPy, dipolar sum over the spin density: 6 s on 4 vCPUs (Intel Xeon).", "r²SCAN single point with force-theorem magnetic anisotropy, continued from the converged state, 2 runs (8 atoms, 490 k-points, spin-polarised): 13 min (13,230-point k-mesh for the non-self-consistent bands) and 13 min (3,920-point k-mesh for the non-self-consistent bands) on 4 vCPUs (Intel Xeon).", "Together these used 1.9 vCPU-hours."]}}